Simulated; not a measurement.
{"formula": "Sr4CaF10", "space_group": "I4/m", "property": "band gap under pressure", "method": {"name": "r²SCAN, from cells of slightly less and more volume with the shape and atoms relaxed, at 0 K", "program": "dft", "known_error": "In our tests of r²SCAN on nine mostly stiff crystals without moments, the gap's dE/d ln V was on average 1.0 eV from the measured one and its dE/dP 7 meV per GPa, though a soft crystal's error per GPa can be many times that."}, "notes": ["The remaining notes are on the crystal's structure and ground state.", "The gap of a halide in r²SCAN is typically 25 to 35% too narrow, by our tests."], "values": {"gap_slope_with_pressure_meV_per_GPa": 71.1, "gap_slope_with_log_volume_eV": -5.46, "least_direct_gap_slope_with_log_volume_eV": -5.46, "hydrostatic_bulk_modulus_GPa": 76.8}, "structure": {"cell": {"a": 9.046, "c": 5.725}, "sites": [["Sr", "8h", 0.2021, 0.3993, 0], ["Ca", "2a", 0, 0, 0], ["F", "4d", 0, 0.5, 0.25], ["F", "16i", 0.0975, 0.194, 0.2422]], "relaxed_in": "r²SCAN", "starting_structure": "a calculated one from the Alexandria database"}, "ground_state": {"method": "r²SCAN", "program": "dft", "energy_above_hull_meV_per_atom": 8, "band_gap_eV": 7.64, "magnetic_order": "none"}, "notes_on_the_results": {"notes": ["With 2% less and more volume (steps of 0.02 in ln V), and the shape and atoms relaxed, the pressure changes by +1.61 and −1.47 GPa, which is a bulk modulus of 76.8 GPa. Each 1% of volume changes a by 0.34% and c by 0.33%.", "The r²SCAN gap changes by +111 meV when squeezed and by −108 meV when stretched, so dE/d ln V is −5.46 eV and dE/dP is 71.1 meV per GPa.", "The least direct gap changes by +110 meV when squeezed and by −108 meV when stretched, so its dE/d ln V is −5.46 eV and its dE/dP is 71.1 meV per GPa."]}, "run_times": {"this_property": ["r²SCAN relaxation in a fixed cell, 5 runs (15 atoms, 160 k-points): from 7 s (1 step) to 12 s (3 steps) on 16 vCPUs (AMD EPYC), summing to 47 s.", "r²SCAN single point with band energies, 3 runs (15 atoms, 45 k-points, bands at 26 k-points): 13 s each on 4 vCPUs (AMD EPYC), summing to 39 s.", "Together these used 15 vCPU-minutes."]}}